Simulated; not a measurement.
{"formula": "Cs3Ce2AcSe6", "space_group": "C2/m", "property": "Bader charges", "method": {"name": "r²SCAN+rVV10, with Bader's analysis of the density", "program": "our DFT code", "known_error": "In our tests on over 100 crystals, our DFT code's and VASP's mean charges of an element differed by 0.01 e in the median, and by about 0.3 e at most, in perchlorates, where our DFT code's match a calculation with all the electrons."}, "notes": ["A Bader charge is not an oxidation state: in a salt it's usually smaller, and in an alloy it also counts how the atoms share the space.", "Our own script averages the atoms' charges, and gives any maximum of the density on a bond between two like atoms of a non-metal or metalloid to those atoms.", "The values leave out spin–orbit coupling.", "The remaining notes are on the crystal's structure and ground state.", "r²SCAN leaves the 4f electron of trivalent Ce at the Fermi level, which can make an insulator a metal. A partly filled 4f shell has several states in r²SCAN, and a calculation can end in one that is up to 0.1 eV per atom above the lowest.", "r²SCAN+rVV10 can choose the wrong magnetic order, or give one to a crystal that really has none."], "caution": "The crystal's structure or ground state is in some doubt; see the notes after the results.", "structure": {"cell": {"a": 7.744, "b": 13.411, "c": 8.717, "beta": 107.23}, "sites": [["Cs", "2a", 0, 0, 0], ["Cs", "4g", 0, 0.3352, 0], ["Ce", "4h", 0, 0.1668, 0.5], ["Ac", "2d", 0, 0.5, 0.5], ["Se", "4i", 0.221, 0, 0.6933], ["Se", "8j", 0.2365, 0.3283, 0.6942]], "relaxed_in": "r²SCAN+rVV10", "starting_structure": "a calculated one from the Alexandria database"}, "values": {"mean_charges_e": {"Cs": 0.78, "Ce": 1.83, "Ac": 2.0, "Se": -1.33}, "mean_basin_volumes_Å3": {"Cs": 39.3, "Ce": 21.9, "Ac": 26.2, "Se": 40.7}}, "ground_state": {"method": "r²SCAN+rVV10", "program": "our DFT code", "energy_above_hull_meV_per_atom": 3, "magnetic_order": "antiferromagnetic"}, "notes_on_the_results": {"notes": ["The remaining notes are on the crystal's structure and ground state.", "Beside the open 4f shell of trivalent Ce, the gap in r²SCAN+rVV10 usually opens at the 4f levels, and one of this size was typically a third of HSE06's in our tests."]}, "run_times": {"this_property": ["Our DFT code, r²SCAN+rVV10 single point with Bader charges (12 atoms, 100 k-points, spin-polarised): 53 s on 16 vCPUs (AMD EPYC)."]}}